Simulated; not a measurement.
{"formula": "KCuO2", "space_group": "Cmcm", "property": "phonon spectrum", "method": {"name": "harmonic phonons by finite displacements in r²SCAN", "program": "The DFT code for the forces and phonopy 4.13 for the interpolation, with our own scripts for the force constants and sums", "known_error": "In our tests of r²SCAN on insulators without moments, the highest optical frequency at Γ, without any longitudinal shift, was typically 1.3% from the measured one (91 crystals) and the entropy at 298 K 1.2% (62), with nine in ten within about 6 and 4%, but one soft polar mode was 30% too low."}, "notes": ["The force constants are from frozen waves at 6 distinct wavevectors, on a superlattice that is at least 8 Å across.", "The LO–TO splitting is from Born charges and ε∞ found by perturbation theory with r²SCAN.", "The optical frequencies at Γ are without the shift of the longitudinal modes.", "On a superlattice under 10 Å across the displacements may be off by 5% or more, since it has few of the long waves on which they rest.", "The sums over the modes are given whether or not the crystal survives to each temperature, and leave out anharmonicity and thermal expansion.", "An instability between the calculated wavevectors could be missed, as could a weak one to a uniform strain.", "The Debye temperature is that of a Debye spectrum with the same mean frequency, and can lie far from the usual one, which rests on the sound waves.", "The dispersion's lines are in the reciprocal axes of the conventional cell, and run from Γ up to the wave that doubles the primitive cell. A point with * is interpolated, which is least sure for the lowest branches, and can make a real mode imaginary. At ζ = 0 the longitudinal modes have their shift for that direction. On a superlattice under 10 Å across, a low mode with * can be off by half or more, as one was in our test of HfVGe. Here the interpolation may well make the lowest modes too soft.", "Wavevectors q are in the reciprocal axes of the conventional cell. After ≡ comes the shortest equivalent one.", "The remaining notes are on the crystal's structure and ground state.", "In our tests on oxides and fluorides of Cu or Ag that is beyond divalent, the gap in r²SCAN was typically 45 to 65% narrower than HSE06's, which may itself be too wide."], "caution": "Some of these results are doubtful; see the notes after them.", "structure": {"cell": {"a": 4.419, "b": 11.592, "c": 5.393}, "sites": [["K", "4c", 0, 0.1981, 0.25], ["Cu", "4c", 0, 0.4977, 0.25], ["O", "8f", 0, 0.3949, -0.0044]], "relaxed_in": "r²SCAN", "starting_structure": "a measured one from the Crystallography Open Database"}, "values": {"has_imaginary_modes": false, "highest_frequency_cm-1": 727, "optical_frequencies_at_gamma_cm-1": [89, 109, 136, 138, 144, 150, 167, 182, 194, 241, 273, 336, 377, 483, 518, 621, 621, 629, 632, 641, 686], "highest_longitudinal_frequency_at_gamma_cm-1": 727, "frequencies_at_zone_boundary_cm-1": {"q = (1/2, 1/2, 0)": [42, 52, 102, 113, 113, 137, 142, 145, 159, 176, 190, 198, 247, 273, 355, 376, 485, 518, 616, 621, 626, 631, 638, 689], "q = (1, 0, 0) ≡ (0, 1, 0)": [45, 59, 59, 92, 115, 138, 139, 150, 158, 161, 184, 194, 239, 278, 336, 376, 486, 518, 617, 621, 634, 635, 637, 711], "q = (0, 0, 1/2)": [55, 55, 110, 110, 134, 134, 142, 142, 175, 175, 198, 198, 268, 268, 285, 285, 558, 558, 611, 611, 617, 617, 703, 703], "q = (1, 0, 1/2) ≡ (0, 1, 1/2)": [60, 60, 106, 106, 139, 139, 154, 154, 165, 165, 198, 198, 266, 266, 285, 285, 566, 566, 607, 607, 622, 622, 679, 679], "q = (1/2, 1/2, 1/2)": [82, 82, 105, 105, 135, 135, 156, 156, 173, 173, 209, 209, 265, 265, 299, 299, 559, 559, 609, 609, 616, 616, 678, 678]}, "dispersion_cm-1": {"(ζ, 0, 0)": {"ζ = 0": [0, 0, 0, 89, 109, 136, 138, 150, 167, 177, 182, 194, 241, 273, 365, 377, 483, 518, 621, 621, 629, 632, 641, 686], "ζ = 1/4*": [31, 38, 53, 110, 125, 125, 144, 151, 160, 179, 180, 196, 244, 272, 362, 376, 484, 518, 619, 621, 629, 630, 640, 685], "ζ = 1/2*": [52, 67, 75, 110, 116, 134, 148, 156, 159, 174, 185, 198, 247, 273, 355, 376, 485, 518, 616, 621, 627, 631, 639, 688], "ζ = 3/4*": [59, 68, 77, 96, 118, 131, 143, 150, 158, 172, 182, 197, 243, 276, 344, 376, 486, 518, 616, 621, 630, 633, 637, 701], "ζ = 1": [45, 59, 59, 92, 115, 138, 139, 150, 158, 161, 184, 194, 239, 278, 336, 376, 486, 518, 617, 621, 634, 635, 637, 711]}, "(0, ζ, 0)": {"ζ = 0": [0, 0, 0, 89, 109, 136, 138, 144, 150, 167, 194, 222, 241, 273, 336, 377, 483, 518, 621, 621, 629, 632, 641, 713], "ζ = 1/4*": [12, 19, 37, 85, 107, 136, 138, 146, 150, 166, 194, 218, 240, 273, 336, 377, 483, 518, 620, 621, 630, 632, 641, 712], "ζ = 1/2*": [25, 38, 72, 77, 103, 138, 138, 150, 150, 165, 194, 207, 240, 276, 336, 376, 485, 518, 619, 621, 633, 633, 639, 712], "ζ = 3/4*": [37, 53, 66, 96, 101, 138, 139, 150, 155, 163, 192, 194, 239, 278, 336, 376, 486, 518, 617, 621, 634, 635, 637, 711], "ζ = 1": [45, 59, 59, 92, 115, 138, 139, 150, 158, 161, 184, 194, 239, 278, 336, 376, 486, 518, 617, 621, 634, 635, 637, 711]}, "(0, 0, ζ)": {"ζ = 0": [0, 0, 0, 89, 118, 136, 138, 144, 150, 167, 182, 194, 241, 273, 336, 377, 483, 518, 621, 629, 632, 641, 686, 727], "ζ = 1/8*": [13, 17, 59, 92, 126, 127, 138, 144, 151, 169, 181, 206, 237, 260, 333, 370, 493, 523, 614, 627, 630, 652, 680, 726], "ζ = 1/4*": [26, 44, 88, 97, 125, 136, 145, 150, 160, 174, 178, 228, 230, 231, 323, 349, 517, 535, 607, 619, 626, 663, 670, 722], "ζ = 3/8*": [40, 72, 79, 111, 133, 135, 144, 148, 175, 183, 192, 215, 215, 259, 306, 314, 545, 549, 608, 610, 620, 639, 688, 714], "ζ = 1/2": [55, 55, 110, 110, 134, 134, 142, 142, 175, 175, 198, 198, 268, 268, 285, 285, 558, 558, 611, 611, 617, 617, 703, 703]}}, "density_of_states": {"bin_width_cm-1": 40, "percent_of_modes": [1, 7, 11, 17, 11, 7, 5, 3, 4, 1, 0, 0, 3, 5, 0, 15, 7, 3, 0]}, "mean_frequency_cm-1": 320, "mean_frequency_by_element_cm-1": {"K": 136, "Cu": 283, "O": 430}, "debye_temperature_of_the_mean_frequency_K": 614, "widest_gap_cm-1": 106, "branch_groups": [{"branches": 16, "range_cm-1": [0, 377], "kinetic_energy_percent": {"K": 37, "O": 33, "Cu": 30}}, {"branches": 2, "range_cm-1": [483, 566], "kinetic_energy_percent": {"O": 98}}, {"branches": 6, "range_cm-1": [605, 727], "kinetic_energy_percent": {"O": 81, "Cu": 19}}], "zero_point_energy_meV_per_atom": 59.5, "vibrational_free_energy_meV_per_atom": {"50 K": 59, "100 K": 57, "200 K": 44, "298 K": 23, "600 K": -78, "1000 K": -269}, "vibrational_entropy_J_per_K_mol_atoms": {"50 K": 2.4, "100 K": 7.6, "200 K": 16.8, "298 K": 24.1, "600 K": 39.3, "1000 K": 51.5}, "isochoric_heat_capacity_J_per_K_mol_atoms": {"50 K": 4.7, "100 K": 10.4, "200 K": 16.4, "298 K": 19.7, "600 K": 23.3, "1000 K": 24.3}, "isochoric_specific_heat_at_298_K_J_per_g_K": 0.586, "mean_on_site_force_constant_N_per_m": {"K": 46, "Cu": 457, "O": 217}, "rms_displacement_along_one_axis_at_298_K_Å": null, "rms_displacement_along_one_axis_at_0_K_Å": null, "rms_displacement_by_axis_at_298_K_Å": null}, "ground_state": {"method": "r²SCAN", "program": "dft", "energy_above_hull_meV_per_atom": 0, "magnetic_order": "none"}, "notes_on_the_results": {"notes": ["The zone's boundary is listed only where a wave doubles the cell. The softest mode there has 56% of its kinetic energy on Cu, 24% on O and 20% on K.", "Every element moves unusually far, at least in one direction, so the interpolation may have made a sound branch too soft. So the displacements are unsettled and may be far off, and the sums at 50 to 200 K are less sure than the rest.", "The remaining notes are on the crystal's structure and ground state.", "Learned potentials relaxed some other structures of this formula and put them higher, and DFT didn't calculate them, so one may still be lower."]}, "run_times": {"this_property": ["r²SCAN single point, 9 runs (8 atoms, 192 k-points): 13 to 23 s each on 4 vCPUs (AMD EPYC), summing to 3.0 min.", "r²SCAN single point, 25 runs (16 atoms, 96 k-points): 11 to 16 s each on 16 vCPUs (AMD EPYC), summing to 5.6 min.", "r²SCAN DFPT permittivity and Born charges with their ground state (8 atoms, 120 k-points, further k-points of its own for the field's response): 8 s on 16 vCPUs (AMD EPYC).", "phonopy, phonon spectrum and thermal properties from given force constants (8 atoms): 3 s on 4 vCPUs (AMD EPYC).", "phonopy, phonon density of states from given force constants (8 atoms): 2 s on 4 vCPUs (AMD EPYC).", "phonopy, phonon dispersion from given force constants (8 atoms): 2 s on 4 vCPUs (AMD EPYC).", "Together these used 1.7 vCPU-hours."]}}